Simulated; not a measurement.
{"formula": "Ag2GaAlSe4", "space_group": "I-4", "property": "refractive index and optical absorption", "method": {"name": "r²SCAN+rVV10 by independent particles, moved to HSE06's gap, without excitons, local fields, phonons or spin–orbit coupling", "program": "dft", "known_error": "In our tests on 54 crystals with direct gaps over 1.2 eV, it missed the refractive index measured below the gap by 3% on average, while Abbe numbers were about a quarter too high, and absorption near the edge was often only half the measured."}, "notes": ["The onsets share the error of HSE06's gap. In our tests on 80 compounds of Cu or Ag, HSE06 missed the measured gap by 0.35 eV on average, and was usually too narrow.", "The remaining notes are on the crystal's structure and ground state.", "r²SCAN+rVV10 puts Cu's and Ag's filled d levels too high, so such a compound's gap is typically 0.6 to 1.1 eV too narrow, and can close."], "caution": "Some of these results are doubtful; see the notes after them.", "values": {"refractive_index_at_long_wavelengths": 2.55, "electronic_permittivity": 6.53, "refractive_index_at_589_nm": 2.84, "refractive_index_at_589_nm_by_polarisation": {"across c": 2.86, "along c": 2.79}, "birefringence_at_long_wavelengths": 0.05, "birefringence_at_589_nm": 0.07, "abbe_number": null, "onset_of_direct_absorption_at_1_per_μm_eV": 2.03, "onset_above_band_gap_eV": 0.15, "onset_of_direct_absorption_at_10_per_μm_eV": 3.17, "direct_absorption_at_589_nm_per_μm": 1.2, "efficiency_of_an_ideal_solar_cell_0.5_μm_thick_by_direct_absorption_percent": 20.9}, "structure": {"cell": {"a": 5.984, "c": 10.888}, "sites": [["Ag", "2a", 0, 0, 0], ["Ag", "2c", 0, 0.5, 0.25], ["Ga", "2b", 0, 0, 0.5], ["Al", "2d", 0, 0.5, 0.75], ["Se", "8g", 0.2163, 0.251, 0.626]], "relaxed_in": "r²SCAN+rVV10", "starting_structure": "a calculated one from the Open Quantum Materials Database"}, "ground_state": {"method": "r²SCAN+rVV10", "program": "dft", "energy_above_hull_meV_per_atom": 1, "magnetic_order": "none"}, "notes_on_the_results": {"notes": ["Every transition is moved up by 0.59 eV, which makes the least direct gap 1.88 eV, as in HSE06. That is also its band gap.", "The transition across r²SCAN+rVV10's least direct gap, at Γ, is allowed: its Kane energy 2|p|²/m is 2.6 eV, as a mean over polarisations (0.00 across c and 7.9 along c).", "Some polarisation reaches 1 per μm at 1.90 eV, and at 2.17 eV all of them do, a spread of 0.26 eV. By axis, it is first reached at 2.17 eV across c and 1.90 eV along c.", "Up to 9 eV, the mean ε₂, smoothed, has peaks of 5.9 at 3.6 eV, 8.8 at 5.8 eV and 8.7 at 6.9 eV.", "Light of 589 nm lies above the direct gap, so the index there is the real part of a complex one, which we haven't tested and which can change fast with the wavelength. The mean index rises by 0.1217 from 656 to 486 nm, for an Abbe number of 15.1, which doesn't count, since the crystal absorbs at or near those wavelengths.", "Sunlight (AM1.5G) offers 17.4 mA/cm² above the band gap of 1.88 eV, of which a film 500 nm thick on a mirror, with no reflection at its front, absorbs 14.4. With only the radiative loss of a perfect absorber with that gap, a film's efficiency would be 20.9%."]}, "run_times": {"this_property": ["HSE06 single point with band energies (8 atoms, 75 k-points, bands at 2 k-points): 49 s on 16 vCPUs (AMD EPYC).", "r²SCAN+rVV10 single point with independent-particle optics, 2 runs (8 atoms, 5×5×5 k-mesh): 26 s (1 k-point for the optics, 13 empty bands) and 2.6 min (37 empty bands) on 4 vCPUs (AMD EPYC).", "Together these used 25 vCPU-minutes."]}}